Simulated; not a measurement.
{"formula": "CaNiCuGe2", "space_group": "I-4m2", "property": "relaxed structure and formation energy", "method": {"name": "r²SCAN", "program": "dft", "known_error": "On alloys and other crystals with few anions or none in our tests, it missed measured formation enthalpies by 0.05 eV per atom and volumes by 1.5% on average. Its competing phases and elements may have used any of our builds. Put on one zero, their energies agreed within 0.13 meV per atom in nine of ten, but about one magnetic run in fifty ended in another state."}, "notes": ["A learned potential took the relaxation's first steps, and DFT finished it. No distortion of lower symmetry was looked for, except any that an order of spins or orbitals brings, so the crystal may be unstable against one.", "The hull is built from a list of measured and predicted phases of these elements, in the same method. Most of those were relaxed by a learned potential and then loosely by DFT, which in a few left the potential's cell as it was.", "In our tests the cohesive energies of 22 transition metals missed by 0.4 eV per atom on average, and a compound carries its elements' errors in proportion.", "The states at the Fermi level are averaged over about 0.1 eV.", "The formation energy is relative to fcc Ca, ferromagnetic fcc Ni, fcc Cu and diamond Ge.", "Our list of phases has no other structure of this formula, so none was compared."], "values": {"formation_energy_eV_per_atom": -0.469, "energy_above_hull_meV_per_atom": 17, "cohesive_energy_eV_per_atom": 4.15, "band_gap_eV": 0.0, "states_at_fermi_level_per_eV_per_atom": 0.49, "unenhanced_sommerfeld_coefficient_mJ_per_K2_per_mol_of_atoms": 1.17, "density_g_per_cm3": 6.09, "volume_Å3_per_atom": 16.78, "magnetic_order": "none", "dimensions_of_bonding": 3, "is_polar": false, "nearest_neighbours_Å": {"Cu–Ge": 2.38, "Ni–Ge": 2.38, "Ca–Ge": 3.17}, "neighbours": {"Ca": "8 Ge at 3.17 Å, 4 Ni at 3.23 Å and 4 Cu at 3.23 Å [2 more Ge at 3.72 Å]", "Ni": "4 Ge at 2.38 Å, 4 Cu at 2.90 Å and 4 Ca at 3.23 Å", "Cu": "4 Ge at 2.38 Å, 4 Ni at 2.90 Å and 4 Ca at 3.23 Å", "Ge": "2 Ni at 2.38 Å, 2 Cu at 2.38 Å, 1 Ge at 2.56 Å and 4 Ca at 3.17 Å [1 more Ca at 3.72 Å]"}, "lowest_mixture_of_other_formulas": [{"formula": "CaCu2Ge2", "space_group": "I4/mmm", "share_of_atoms": 0.5, "formation_energy_eV_per_atom": -0.414, "structure_is_from": "the Materials Project"}, {"formula": "CaNi2Ge2", "space_group": "I4/mmm", "share_of_atoms": 0.5, "formation_energy_eV_per_atom": -0.557, "structure_is_from": "the Materials Project"}], "energy_above_that_mixture_meV_per_atom": 17}, "structure": {"cell": {"a": 4.098, "c": 9.994}, "sites": [["Ca", "2a", 0, 0, 0], ["Ni", "2c", 0, 0.5, 0.25], ["Cu", "2d", 0, 0.5, 0.75], ["Ge", "4e", 0, 0, 0.3718]], "relaxed_in": "r²SCAN", "before_relaxation": {"source": "a calculated one from the Open Quantum Materials Database", "space_group": "I-4m2", "cell": {"a": 4.137, "c": 10.134}, "sites": [["Ca", "2a", 0, 0, 0], ["Ni", "2c", 0, 0.5, 0.25], ["Cu", "2d", 0, 0.5, 0.75], ["Ge", "4e", 0, 0, 0.3725]]}}, "notes_on_the_results": {"notes": ["No lower state came from starting with parallel or opposed spins."]}, "run_times": {"relaxation_and_ground_state": ["The learned potential PET-OMat, first guess at the structure, which DFT may not use (5 atoms): 8 s on 4 vCPUs (AMD EPYC).", "r²SCAN single point, 11 runs: from 5 s (5 atoms, 400 k-points, light settings) to 46 s (10 atoms, 216 k-points, spin-polarised, light settings) on 4 vCPUs (AMD EPYC), summing to 2.8 min.", "r²SCAN single point (10 atoms, 256 k-points, spin-polarised, light settings): 15 s on 16 vCPUs (AMD EPYC).", "r²SCAN relaxation (5 atoms, 512 k-points, 5 steps): 14 s on 4 vCPUs (AMD EPYC).", "r²SCAN single point with band energies (5 atoms, 512 k-points, bands at 284 k-points): 30 s on 4 vCPUs (AMD EPYC).", "Together these used 19 vCPU-minutes."]}}